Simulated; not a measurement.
{"formula": "RbCdInP2", "space_group": "C2/m", "property": "spin–orbit splittings at the band edges", "method": {"name": "r²SCAN with spin–orbit coupling", "program": "dft", "known_error": "In our tests on 11 semiconductors with no atom heavier than tellurium, r²SCAN's split-off energies were typically 5% under the measured ones (in Carrier and Wei, arXiv:cond-mat/0403409), while its gaps are usually too narrow, and its spin splittings have had only one test against measurement (Sakano et al., arXiv:1205.3005)."}, "notes": ["The bands, and so the gap, were made self-consistent with spin–orbit coupling, with no atom moved.", "The crystal has an inversion, which with time reversal keeps every level twofold, so no band's spins are split.", "Coordinates of k are in the reciprocal axes of the conventional cell."], "caution": "The crystal's structure or ground state is in some doubt; see the notes after the results.", "values": {"r²SCAN_gap_without_the_coupling_eV": 0.88, "r²SCAN_gap_with_the_coupling_eV": 0.88, "valence_top_at": "zone-boundary point k = (0, 0, 0.5)", "conduction_bottom_at": "Γ", "valence_spin_splitting_meV": 0, "valence_spin_splitting_coefficient_α_eV_Å": 0, "conduction_spin_splitting_meV": 0, "conduction_spin_splitting_coefficient_α_eV_Å": 0}, "structure": {"cell": {"a": 13.807, "b": 4.305, "c": 9.829, "beta": 98.97}, "sites": [["Rb", "4i", 0.1599, 0, 0.1625], ["Cd", "4i", 0.1784, 0, 0.572], ["In", "4i", 0.4527, 0, 0.3079], ["P", "4i", 0.1195, 0, 0.8142], ["P", "4i", 0.3726, 0, 0.5657]], "relaxed_in": "r²SCAN+rVV10", "starting_structure": "a calculated one from the Alexandria database"}, "ground_state": {"method": "r²SCAN+rVV10", "program": "dft", "energy_above_hull_meV_per_atom": 77, "magnetic_order": "none"}, "notes_on_the_results": {"notes": ["Without the coupling, neither edge is a threefold level that lies clear of the other bands, so no split-off energy is given.", "The remaining notes are on the crystal's structure and ground state.", "The crystal lies 77 meV per atom above another structure of this formula, one from our own calculations in space group C2/m too but with its atoms arranged differently.", "At its size, the gap in r²SCAN+rVV10 is typically 20 to 40% too narrow, by our tests, and can be under half the real one."]}, "run_times": {"this_property": ["r²SCAN single point, 2 runs (10 atoms): 9 s (36 k-points) and 35 s (144 k-points) on 4 vCPUs (Intel Xeon).", "r²SCAN single point with band energies (10 atoms, 96 k-points, bands at 140 k-points): 22 s on 16 vCPUs (Intel Xeon).", "r²SCAN single point with band energies (10 atoms, 96 k-points, bands at 10 k-points): 25 s on 4 vCPUs (Intel Xeon).", "r²SCAN+SOC single point with band energies (10 atoms, 60 k-points, with a search for the band edges over many further k-points): 8 s on 16 vCPUs (AMD EPYC).", "Together these used 13 vCPU-minutes."]}}